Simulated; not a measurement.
{"material": "amorphous Nb₀.₉Sm₀.₁O₁.₇₅N₀.₄₄ on monolayer WSe₂", "family": "amorphous insulators on monolayer channels", "design": {"channel": "WSe2", "host": "Nb", "guest": "Sm", "share": 0.1, "nitrogen": 0.2}, "what": "one periodic stack of amorphous Nb₀.₉Sm₀.₁O₁.₇₅N₀.₄₄ and monolayer WSe₂, with two interfaces", "formula": "Nb34Sm4W12H8N18O68Se24", "method": "A stack is periodic, with one perfect trigonal prismatic sheet of 12 formula units between the two faces of a film of the insulator. The film was melted and quenched alone by the learned potential PET-MAD, with every mass set to 25 u, and four hydrogens on each face, which extra anions balance (two H₂O in an oxide). Restraints kept it within 21 Å, the anions apart, and each hydrogen on an anion near its face. That potential, with D3's dispersion, laid the sheet on the film and set the stack's height. Then r²SCAN+rVV10 relaxed its atoms for up to about eight steps at Γ, and r²SCAN at one other k-point lined up the sheet and the film's middle by the potentials at their atoms. The insulator's edges are medians over 5 cells of the glass alone, which PET-MAD quenched and r²SCAN relaxed. They are from PBE0 with 1/ε∞ of exact exchange, in one snapshot of PET-MAD's zero-point and 300 K vibrations. The sheet is cut from the 2H crystal, as r²SCAN+rVV10 relaxes that. Its edges are the free sheet's in HSE06, each moved as spin–orbit coupling moves r²SCAN's. The code is our DFT code, but for the crystal, the spin–orbit shifts and the glass's ε∞, which are VASP's.", "check_against_measurements": {"summary": "This method failed its check, against 20 barriers for holes by photoemission on MoS₂ and WS₂ of one or more layers. A change of insulator was 1.31 eV off (root mean square), where 0.5 was allowed and predicting no change gives 1.28. The values were 1.0 eV off, and the worst, one each of TiO₂ and ZnO, 2.5 eV. Three changes of channel on silica were 0.95 eV off, against 0.57. Six conduction edges by internal photoemission were from 0.4 eV too low to 1.4 eV too high. These figures are from before hydrogen was tethered to the anions in the melt. The channel's gap, which the barrier for electrons subtracts, is unchecked, as are the density, the permittivity and the bonds.", "properties": {}}, "known_limit": "Where our DFT code holds a lanthanide's 4f shell in the core, it uses pslibrary's PAW files with an added f projector. That projector was set by agreement with VASP, so a repeat in VASP isn't wholly independent.", "caveats": ["The barriers rest on the dipoles of the film's faces, which the potential and the assumed amount of hydrogen set, and the standard errors leave that out. The potential feels no long-range field, and nothing keeps a film unpolarised. So a stack's barriers are for the film's middle, between faces whose own can differ by 2 eV. An insulator that is grown on a sheet may meet it quite differently, and its screening of the sheet's gap isn't included.", "A stack has a gap if r²SCAN gives it over 0.3 eV at its one k-point. The others are averaged in, and the mean is unsound if they are the majority.", "The learned potential treated Sm as Y. DFT has Sm with its 4f shell in the core, so the edges leave out any 4f levels.", "By our own rule, a cell is partly crystallised if its cations' strongest Bragg peak is over half a perfect crystal's. Glassy ones have 0.15 to 0.4 of it, and some lie between.", "The hybrid's gaps of these glasses can miss those of real films by about 2 eV either way. Silica's is 9.9 eV against a measured 8.9 (Afanas'ev and Stesmans, 2000).", "The quick quench leaves defects in some films, such as molecules of water, or silicon with under four anions."], "this_stack": {"electron_barrier_ev": 0.184, "hole_barrier_ev": 1.977, "r2scan_gap_at_one_k_point_ev": 1.767}, "mean_of_all_stacks": {"electron_barrier_ev": -0.535, "hole_barrier_ev": 2.703, "percent_with_a_gap": 93.75}, "partly_crystallised": false, "strongest_bragg_peak_of_the_cations": 0.278, "closest_pair_across_without_hydrogen": {"atoms": "Se–O", "angstrom": 3.2}, "hydrogens_on_no_anion": 0, "oxygens_with_two_or_more_hydrogens": 0, "quench_ps": 15.0, "structure_from_learned_potential": {"lattice_angstrom": [[11.424, 0.0, 0.0], [-5.712, 9.894, 0.0], [0.0, 0.0, 26.511]], "sites_fractional": [["W", 0.1752, 0.6655, 0.0616], ["Se", 0.8419, 0.3318, 0.999], ["Se", 0.8423, 0.3326, 0.1233], ["W", 0.3411, 0.9986, 0.0619], ["Se", 0.0096, 0.6666, 0.9986], ["Se", 0.0084, 0.6653, 0.1243], ["W", 0.1746, 0.1654, 0.062], ["Se", 0.8437, 0.8331, 0.9995], ["Se", 0.8413, 0.8312, 0.1247], ["W", 0.3405, 0.4985, 0.0614], ["Se", 0.0085, 0.1653, 0.9991], ["Se", 0.0086, 0.1658, 0.1249], ["W", 0.508, 0.832, 0.0615], ["Se", 0.175, 0.4991, 0.9986], ["Se", 0.1754, 0.4994, 0.1247], ["W", 0.5078, 0.3319, 0.0614], ["Se", 0.1754, 0.9991, 0.9991], ["Se", 0.1752, 0.9992, 0.125], ["W", 0.6756, 0.6657, 0.0612], ["Se", 0.3408, 0.3316, 0.9989], ["Se", 0.342, 0.3329, 0.1243], ["W", 0.8423, 0.9991, 0.062], ["Se", 0.5079, 0.6652, 0.9987], ["Se", 0.5087, 0.6647, 0.1235], ["W", 0.6742, 0.1648, 0.0616], ["Se", 0.3417, 0.8325, 0.999], ["Se", 0.3418, 0.8319, 0.1245], ["W", 0.8426, 0.5001, 0.0611], ["Se", 0.5078, 0.1648, 0.999], ["Se", 0.5082, 0.166, 0.1244], ["W", 0.0096, 0.8327, 0.062], ["Se", 0.6751, 0.4987, 0.9985], ["Se", 0.6752, 0.4991, 0.1233], ["W", 0.0099, 0.3326, 0.0617], ["Se", 0.6753, 0.9988, 0.9992], ["Se", 0.6745, 0.9984, 0.1244], ["O", 0.0149, 0.8972, 0.6919], ["Nb", 0.7671, 0.5084, 0.2716], ["Nb", 0.6646, 0.4848, 0.6621], ["O", 0.6825, 0.9653, 0.5493], ["O", 0.282, 0.2917, 0.5772], ["Nb", 0.1039, 0.7028, 0.2951], ["N", 0.3343, 0.874, 0.768], ["N", 0.5022, 0.8605, 0.8387], ["O", 0.2505, 0.1684, 0.3743], ["O", 0.2922, 0.502, 0.4017], ["Nb", 0.3533, 0.2463, 0.4412], ["O", 0.945, 0.7665, 0.6013], ["O", 0.3522, 0.7419, 0.3763], ["O", 0.1515, 0.7054, 0.6136], ["N", 0.1671, 0.9835, 0.7821], ["O", 0.5299, 0.3144, 0.4162], ["O", 0.8192, 0.2447, 0.7229], ["N", 0.9959, 0.2115, 0.5475], ["Sm", 0.9553, 0.4683, 0.7506], ["O", 0.6252, 0.8558, 0.3924], ["O", 0.0261, 0.9949, 0.508], ["O", 0.7813, 0.2114, 0.6172], ["Sm", 0.4836, 0.9373, 0.4253], ["O", 0.371, 0.0013, 0.3735], ["Nb", 0.6382, 0.6942, 0.2827], ["O", 0.2914, 0.831, 0.271], ["Nb", 0.5053, 0.431, 0.5514], ["O", 0.4782, 0.4229, 0.6301], ["N", 0.0904, 0.8703, 0.3163], ["Nb", 0.4434, 0.0829, 0.5456], ["O", 0.7466, 0.8893, 0.2862], ["Nb", 0.8296, 0.6834, 0.5418], ["Nb", 0.5524, 0.7708, 0.5343], ["N", 0.6705, 0.9824, 0.6943], ["O", 0.6405, 0.6259, 0.8232], ["O", 0.9382, 0.0355, 0.8151], ["Nb", 0.5007, 0.6515, 0.6967], ["O", 0.39, 0.7739, 0.5636], ["O", 0.9864, 0.3203, 0.7971], ["O", 0.935, 0.7656, 0.7919], ["O", 0.0075, 0.734, 0.5102], ["O", 0.1057, 0.3092, 0.6387], ["N", 0.699, 0.8303, 0.8848], ["O", 0.3401, 0.5646, 0.8534], ["O", 0.5023, 0.5976, 0.5593], ["N", 0.8979, 0.958, 0.3723], ["Nb", 0.0011, 0.0474, 0.4401], ["O", 0.6969, 0.1144, 0.3895], ["O", 0.6424, 0.7528, 0.6494], ["Nb", 0.9659, 0.3503, 0.6115], ["O", 0.5757, 0.5652, 0.4115], ["O", 0.8511, 0.0408, 0.4659], ["Nb", 0.8652, 0.0144, 0.5446], ["N", 0.507, 0.736, 0.7604], ["Nb", 0.5124, 0.7062, 0.8334], ["O", 0.4855, 0.0318, 0.6135], ["O", 0.3297, 0.4991, 0.6867], ["Nb", 0.6765, 0.153, 0.6788], ["N", 0.3898, 0.3788, 0.492], ["O", 0.784, 0.491, 0.7762], ["O", 0.6424, 0.3167, 0.6725], ["O", 0.998, 0.375, 0.3735], ["O", 0.0765, 0.6893, 0.7228], ["Sm", 0.159, 0.6424, 0.5296], ["N", 0.6798, 0.516, 0.5019], ["Nb", 0.9473, 0.8146, 0.3698], ["O", 0.9806, 0.4668, 0.5623], ["O", 0.7775, 0.6737, 0.318], ["Nb", 0.4017, 0.7664, 0.3025], ["Nb", 0.2619, 0.0363, 0.3365], ["N", 0.0734, 0.9143, 0.422], ["O", 0.2722, 0.2096, 0.6926], ["N", 0.4954, 0.6479, 0.3259], ["Nb", 0.5196, 0.9214, 0.7691], ["Nb", 0.1537, 0.5521, 0.3871], ["Nb", 0.165, 0.9097, 0.4874], ["N", 0.7626, 0.7959, 0.5304], ["O", 0.8831, 0.9884, 0.6154], ["O", 0.0988, 0.6298, 0.8181], ["Nb", 0.8091, 0.3008, 0.3735], ["O", 0.7906, 0.3849, 0.4294], ["Nb", 0.178, 0.3125, 0.5227], ["Nb", 0.9941, 0.9466, 0.7654], ["O", 0.1966, 0.596, 0.3052], ["O", 0.8407, 0.6569, 0.413], ["O", 0.984, 0.4495, 0.6673], ["Nb", 0.2774, 0.3345, 0.65], ["O", 0.1456, 0.2301, 0.4511], ["O", 0.8325, 0.1718, 0.3137], ["N", 0.5927, 0.5485, 0.7179], ["O", 0.8455, 0.6133, 0.6818], ["O", 0.5188, 0.2665, 0.5589], ["N", 0.491, 0.7455, 0.469], ["O", 0.3573, 0.1305, 0.2781], ["O", 0.2615, 0.9325, 0.5568], ["Nb", 0.0366, 0.7643, 0.6583], ["N", 0.9458, 0.6082, 0.2534], ["O", 0.6385, 0.5573, 0.2407], ["Nb", 0.8804, 0.1467, 0.7779], ["O", 0.5306, 0.0924, 0.7288], ["Nb", 0.7435, 0.6258, 0.7695], ["O", 0.7065, 0.5424, 0.5927], ["O", 0.1137, 0.5667, 0.45], ["O", 0.7041, 0.3562, 0.2275], ["Nb", 0.1473, 0.7846, 0.7837], ["O", 0.2414, 0.9112, 0.6651], ["O", 0.2156, 0.4826, 0.5294], ["Nb", 0.7916, 0.9221, 0.6778], ["Nb", 0.6927, 0.4902, 0.4346], ["Nb", 0.7427, 0.9813, 0.3461], ["O", 0.4074, 0.7673, 0.6694], ["O", 0.7039, 0.0695, 0.7987], ["O", 0.785, 0.8132, 0.7366], ["N", 0.3216, 0.1031, 0.4837], ["O", 0.4908, 0.7299, 0.2393], ["O", 0.2606, 0.8323, 0.4652], ["O", 0.5332, 0.0514, 0.4968], ["Sm", 0.3277, 0.0631, 0.7221], ["Nb", 0.3401, 0.8387, 0.625], ["O", 0.9428, 0.0744, 0.7214], ["O", 0.5493, 0.9313, 0.3141], ["Nb", 0.4744, 0.6459, 0.4043], ["O", 0.0506, 0.6478, 0.3623], ["O", 0.7532, 0.3954, 0.3292], ["H", 0.7541, 0.3388, 0.2021], ["H", 0.5128, 0.787, 0.2099], ["H", 0.9073, 0.2026, 0.2907], ["H", 0.4204, 0.1164, 0.2582], ["H", 0.6928, 0.91, 0.8985], ["H", 0.256, 0.5651, 0.8494], ["H", 0.7136, 0.7814, 0.9141], ["H", 0.7849, 0.8703, 0.8633]]}, "structure_after_r2scan": {"lattice_angstrom": [[11.424, 0.0, 0.0], [-5.712, 9.894, 0.0], [0.0, 0.0, 26.511]], "sites_fractional": [["W", 0.2075, 0.6807, 0.062], ["Se", 0.8743, 0.3476, 0.9993], ["Se", 0.8745, 0.3482, 0.1251], ["W", 0.3739, 0.0137, 0.0618], ["Se", 0.0411, 0.6811, 0.9989], ["Se", 0.0413, 0.6812, 0.1251], ["W", 0.2077, 0.1808, 0.0623], ["Se", 0.8753, 0.8482, 0.9991], ["Se", 0.8741, 0.8468, 0.1252], ["W", 0.3734, 0.5134, 0.0619], ["Se", 0.0409, 0.1809, 0.9993], ["Se", 0.0411, 0.1808, 0.1254], ["W", 0.5403, 0.8473, 0.0619], ["Se", 0.2067, 0.5136, 0.999], ["Se", 0.2078, 0.5145, 0.1252], ["W", 0.5407, 0.3477, 0.062], ["Se", 0.2075, 0.0144, 0.999], ["Se", 0.2077, 0.0139, 0.1252], ["W", 0.7083, 0.6809, 0.0616], ["Se", 0.3737, 0.3471, 0.9989], ["Se", 0.3745, 0.3478, 0.1253], ["W", 0.8746, 0.0143, 0.0624], ["Se", 0.5403, 0.6803, 0.9989], ["Se", 0.5414, 0.6802, 0.1242], ["W", 0.707, 0.1814, 0.0624], ["Se", 0.3738, 0.8471, 0.9987], ["Se", 0.374, 0.8473, 0.125], ["W", 0.8746, 0.5148, 0.062], ["Se", 0.5407, 0.1809, 0.999], ["Se", 0.5391, 0.1802, 0.1249], ["W", 0.0413, 0.8475, 0.0621], ["Se", 0.7079, 0.514, 0.9987], ["Se", 0.7079, 0.515, 0.1246], ["W", 0.041, 0.3474, 0.0623], ["Se", 0.7079, 0.0154, 0.9998], ["Se", 0.707, 0.0139, 0.1252], ["O", 0.9927, 0.8768, 0.6892], ["Nb", 0.7561, 0.4965, 0.2698], ["Nb", 0.652, 0.4779, 0.6651], ["O", 0.6909, 0.9608, 0.5435], ["O", 0.2732, 0.2936, 0.5797], ["Nb", 0.0953, 0.698, 0.2903], ["N", 0.3173, 0.8902, 0.773], ["N", 0.4876, 0.8694, 0.84], ["O", 0.1982, 0.1447, 0.3801], ["O", 0.2777, 0.496, 0.4076], ["Nb", 0.3373, 0.2451, 0.4421], ["O", 0.9367, 0.728, 0.6037], ["O", 0.3399, 0.7315, 0.3782], ["O", 0.1617, 0.6986, 0.6196], ["N", 0.1473, 0.9901, 0.7798], ["O", 0.5071, 0.3122, 0.4093], ["O", 0.8168, 0.2302, 0.7089], ["N", 0.9882, 0.206, 0.5466], ["Sm", 0.9038, 0.4484, 0.7401], ["O", 0.6182, 0.844, 0.3932], ["O", 0.0285, 0.9904, 0.5021], ["O", 0.7616, 0.2299, 0.6059], ["Sm", 0.4775, 0.939, 0.4205], ["O", 0.3508, 0.9992, 0.3688], ["Nb", 0.6227, 0.6768, 0.2859], ["O", 0.2779, 0.8084, 0.2642], ["Nb", 0.4975, 0.4246, 0.5561], ["O", 0.4678, 0.4133, 0.6328], ["N", 0.0784, 0.8601, 0.3111], ["Nb", 0.4355, 0.0751, 0.544], ["O", 0.7278, 0.8721, 0.2893], ["Nb", 0.8218, 0.6628, 0.5407], ["Nb", 0.5539, 0.7697, 0.5356], ["N", 0.698, 0.9898, 0.6675], ["O", 0.6353, 0.6369, 0.8283], ["O", 0.9159, 0.033, 0.8103], ["Nb", 0.5118, 0.6565, 0.7022], ["O", 0.4046, 0.7762, 0.5737], ["O", 0.9524, 0.3128, 0.7917], ["O", 0.9213, 0.762, 0.7906], ["O", 0.0036, 0.7336, 0.5107], ["O", 0.0969, 0.3341, 0.6373], ["N", 0.704, 0.8555, 0.8826], ["O", 0.346, 0.5811, 0.8681], ["O", 0.4975, 0.5896, 0.5582], ["N", 0.8957, 0.9376, 0.3698], ["Nb", 0.0137, 0.0428, 0.4309], ["O", 0.6942, 0.1038, 0.3876], ["O", 0.6365, 0.738, 0.6469], ["Nb", 0.9483, 0.3593, 0.6057], ["O", 0.5673, 0.5664, 0.418], ["O", 0.8657, 0.043, 0.4581], ["Nb", 0.8761, 0.0142, 0.5369], ["N", 0.4978, 0.7314, 0.7666], ["Nb", 0.5098, 0.722, 0.8403], ["O", 0.4815, 0.0322, 0.6134], ["O", 0.3387, 0.5219, 0.6818], ["Nb", 0.6607, 0.1302, 0.6654], ["N", 0.3806, 0.3696, 0.4942], ["O", 0.7531, 0.4808, 0.7846], ["O", 0.6418, 0.3189, 0.68], ["O", 0.9923, 0.3741, 0.3747], ["O", 0.0675, 0.6757, 0.7278], ["Sm", 0.173, 0.6563, 0.5305], ["N", 0.668, 0.4962, 0.5038], ["Nb", 0.9428, 0.7814, 0.3701], ["O", 0.9757, 0.4718, 0.5541], ["O", 0.7629, 0.6546, 0.3198], ["Nb", 0.3898, 0.752, 0.3022], ["Nb", 0.2315, 0.0285, 0.3369], ["N", 0.0684, 0.8949, 0.4188], ["O", 0.2486, 0.2188, 0.6934], ["N", 0.4774, 0.6316, 0.3285], ["Nb", 0.4885, 0.9055, 0.7681], ["Nb", 0.1472, 0.552, 0.3888], ["Nb", 0.1601, 0.9066, 0.4877], ["N", 0.7565, 0.7761, 0.5294], ["O", 0.8991, 0.9679, 0.6053], ["O", 0.102, 0.6739, 0.8363], ["Nb", 0.8038, 0.2911, 0.3724], ["O", 0.7657, 0.3622, 0.4279], ["Nb", 0.1741, 0.3126, 0.5227], ["Nb", 0.9738, 0.9432, 0.7638], ["O", 0.182, 0.5893, 0.3093], ["O", 0.8283, 0.6335, 0.4154], ["O", 0.9564, 0.471, 0.6564], ["Nb", 0.2634, 0.3463, 0.6503], ["O", 0.1418, 0.232, 0.4535], ["O", 0.8424, 0.1593, 0.3165], ["N", 0.5734, 0.5342, 0.7224], ["O", 0.8308, 0.6021, 0.6909], ["O", 0.5015, 0.2541, 0.5604], ["N", 0.477, 0.7422, 0.4722], ["O", 0.3179, 0.1346, 0.2796], ["O", 0.2561, 0.9178, 0.5556], ["Nb", 0.028, 0.7441, 0.6621], ["N", 0.9346, 0.5955, 0.2506], ["O", 0.6231, 0.543, 0.2422], ["Nb", 0.8602, 0.1419, 0.7681], ["O", 0.5217, 0.0659, 0.7177], ["Nb", 0.7278, 0.6237, 0.7744], ["O", 0.6944, 0.5291, 0.5948], ["O", 0.1001, 0.5731, 0.4495], ["O", 0.6834, 0.3424, 0.2257], ["Nb", 0.1268, 0.7881, 0.7878], ["O", 0.2305, 0.9078, 0.6668], ["O", 0.2148, 0.4833, 0.5276], ["Nb", 0.8037, 0.907, 0.6671], ["Nb", 0.673, 0.4722, 0.4355], ["Nb", 0.7481, 0.9689, 0.3498], ["O", 0.4171, 0.7978, 0.6851], ["O", 0.6828, 0.0544, 0.7861], ["O", 0.761, 0.8008, 0.7329], ["N", 0.3134, 0.0986, 0.4822], ["O", 0.485, 0.7202, 0.2411], ["O", 0.2589, 0.8334, 0.4635], ["O", 0.5326, 0.0496, 0.4973], ["Sm", 0.3258, 0.0761, 0.7234], ["Nb", 0.3423, 0.8401, 0.6327], ["O", 0.9324, 0.0621, 0.7157], ["O", 0.5244, 0.9167, 0.3182], ["Nb", 0.4615, 0.6406, 0.408], ["O", 0.0339, 0.6504, 0.3599], ["O", 0.7505, 0.3813, 0.3259], ["H", 0.7374, 0.3038, 0.215], ["H", 0.5167, 0.7867, 0.2143], ["H", 0.9251, 0.193, 0.2975], ["H", 0.3951, 0.1498, 0.26], ["H", 0.6941, 0.912, 0.9101], ["H", 0.2652, 0.5887, 0.8692], ["H", 0.7481, 0.8051, 0.8978], ["H", 0.7731, 0.9232, 0.857]]}, "definitions": "The barrier for holes is the channel's valence edge less the insulator's, and that for electrons is the insulator's conduction edge less the channel's. By our own rule, the glass's valence edge passes over one filled level for every 20 anions, which in oxides usually puts it 0.2 to 0.7 eV under the highest, and with nitrogen can put it further. Its conduction edge passes over up to as many empty levels that are spread over fewer than ten atoms.", "run_times": ["r²SCAN and HSE06 on the channel in our DFT code, 2 runs (3 to 12 atoms): 24 to 45 s each on 16 vCPUs (AMD EPYC, Intel Xeon).", "melt, quench and vibrations of the glass with PET-MAD, 6 runs (102 atoms): 1,970 to 2,601 s each on 4 vCPUs (AMD EPYC).", "r²SCAN relaxation of the glass in our DFT code, 5 runs (102 atoms): 301 to 576 s each on 16 vCPUs (AMD EPYC).", "levels of the glass in our DFT code, once with HSE06 and twice with dielectric-dependent PBE0, 5 runs (102 atoms): 281 to 441 s each on 16 vCPUs (AMD EPYC, Intel Xeon).", "r²SCAN relaxation of the glass in our DFT code, with no result: 318 s on 16 vCPUs (AMD EPYC).", "melt and quench of the film with PET-MAD, 16 runs (132 atoms): 1,771 to 2,637 s each on 4 vCPUs (AMD EPYC).", "relaxation of the sheet on the film with PET-MAD and D3, 16 runs (168 atoms): 226 to 807 s each on 4 vCPUs (AMD EPYC, Intel Xeon).", "r²SCAN+rVV10 relaxation of the stack in our DFT code, 16 runs (168 atoms): 99 to 246 s each on 16 vCPUs (AMD EPYC, Intel Xeon)."]}